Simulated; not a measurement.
{"formula": "CuSO4", "space_group": "Pban", "property": "altermagnetism and spin splitting", "method": {"name": "r²SCAN+U+rVV10 (U = 3 eV on Cu)", "program": "dft", "known_error": "Its classing of a given order agreed with a second analysis for all 137 antiferromagnets in our tests, so it is as sure as the calculated order and structure."}, "notes": ["In the calculated order, spins are opposed in all of the Cu–Cu pairs at 4.18 Å and in none at 4.25 Å. The real crystal's pattern can be another.", "The remaining notes are on the crystal's structure and ground state.", "In our tests on ten oxides and oxychlorides of divalent Cu, the gap in r²SCAN with a U missed measured ones by 0.4 eV on average, and was from 1.0 too narrow to 0.4 too wide.", "r²SCAN+U+rVV10 can choose the wrong magnetic order, or give one to a crystal that really has none."], "values": {"is_altermagnet": false, "largest_spin_moment_within_a_sphere_μB": 0.72}, "measured": ["Measured on CuSO4 (Pnma): ordered moment 1 μB (powder, for Cu, neutron diffraction).", "Measured on CuSO4 (Pnma): ordered moment 1 μB (for Cu, roughly, by neutron diffraction).", "Measured on CuSO4 (CuSO4 type, Pnma): ordered moment 0.8 μB (for Cu, neutron diffraction)."], "structure": {"origin_choice": 2, "cell": {"a": 4.248, "b": 7.73, "c": 4.182}, "sites": [["Cu", "2a", 0.25, 0.25, 0], ["S", "2c", 0.75, 0.25, 0.5], ["O", "8m", 0.0481, 0.6405, 0.2941]], "relaxed_in": "r²SCAN+U+rVV10 (U = 3 eV on Cu)", "starting_structure": "a calculated one from the Alexandria database"}, "ground_state": {"method": "r²SCAN+U+rVV10", "program": "dft", "energy_above_hull_meV_per_atom": 89, "magnetic_order": "antiferromagnetic"}, "notes_on_the_results": {"notes": ["It isn't an altermagnet, since a translation takes one spin's atoms to the other's, which makes the two spins' bands the same at every k-point. None of the orders that were searched is one.", "The remaining notes are on the crystal's structure and ground state.", "The crystal lies 89 meV per atom above another structure of this formula, a measured one (COD 9009830) in space group Pnma."]}}